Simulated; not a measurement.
{"formula": "Sr4AlSb4", "space_group": "P4_2/nmc", "property": "optical response and colour of a metal", "method": {"name": "r²SCAN+rVV10", "program": "dft", "known_error": "In our tests on 21 metals, its reflectance near 633 nm missed the measured one by 4 percentage points in the median, but by 19 to 28 in copper, TiN and AuAl₂, and in an earlier test by 38 in VN."}, "notes": ["The spectrum is that of independent particles, without local fields or spin–orbit coupling. The free electrons' damping isn't calculated, but taken as 0.1 eV. The transitions between bands are smeared by 0.1 eV, and their lifetimes, which would smooth peaks and dips, are left out.", "A reflectance is a flat surface's at normal incidence, and the colour is that of its mirror reflection in daylight. They and ε are means over polarisations. The film is free-standing and has that mean ε, and the sunlight is AM1.5G. The sphere is far smaller than the wavelength, and a value for a range is a mean over photon energy.", "The lowest plasmon is taken as the first energy at which ε₁ rises through zero with an ε₂ under 2, or under 5 if that zero is sharp. The strongest peak of energy loss can lie far higher. Over 8 eV ε₁ often grazes zero, so the plasmon can be many eV wide, and another zero could have counted. Its energy hasn't been tested against measurement."], "structure": {"origin_choice": 2, "cell": {"a": 9.521, "c": 6.893}, "sites": [["Sr", "8g", 0.25, 0.0157, 0.5538], ["Al", "2a", 0.75, 0.25, 0.75], ["Sb", "8g", 0.25, 0.5134, 0.039]], "relaxed_in": "r²SCAN+rVV10", "starting_structure": "a calculated one from the Alexandria database"}, "values": {"unscreened_plasma_energy_of_free_electrons_eV": 1.7, "least_unscreened_plasma_energy_over_polarisations_eV": 1.59, "polarisation_of_plasmon_and_onset": "none, as they are those of the mean ε", "lowest_plasmon_eV": 12.14, "interband_onset_eV": null, "reflectance_percent": {"450 nm": 33, "550 nm": 29, "633 nm": 28, "650 nm": 27}, "permittivity_at_633_nm": {"ε1": 8.8, "ε2": 4.0}, "interband_ε2": {"0.5 eV": 19, "0.75 eV": 6.9, "1 eV": 4.9, "1.25 eV": 1.1, "1.5 eV": 1.7, "2 eV": 4.1, "3 eV": 8.6, "5 eV": 9.4}, "colour_CIELAB": {"L*": 61, "a*": 0, "b*": -5, "C*": 5}, "sunlight_absorbed_by_an_opaque_piece_percent": 71, "daylight_through_a_10_nm_film_percent": 54, "width_of_hyperbolic_range_eV": 0.0, "absorption_of_a_small_sphere_in_water_um2_per_um3": {"400 to 700 nm": 8.6, "700 to 1350 nm": 5.4}, "mean_interband_ε2_from_800_to_2500_nm": 5.3}, "ground_state": {"method": "r²SCAN+rVV10", "program": "dft", "energy_above_hull_meV_per_atom": 47, "magnetic_order": "none"}, "notes_on_the_results": {"notes": ["The free electrons' plasma energy is 1.70 eV (1.8 across c and 1.6 along c). The mean ε₁ first rises through zero at 0.86 eV, but with an ε₂ of 6.1 that is too damped to count as a plasmon. The lowest zero that is sharp, or has little loss, is the plasmon at 12.14 eV.", "Up to 8 eV, the mean ε₂ of the transitions between bands has a local peak of 10 at 4.6 eV. It is already over 1 at 0.3 eV, the lowest energy that is looked at, so no onset is given. A clear window, in which it stays under 1 just above the plasmon, is looked for only where the plasmon lies under 5 eV.", "Between 0.5 and 5 eV, a small sphere of it in water absorbs with its most prominent peak at 1.04 eV, where its cross-section for each volume is 13 μm² per μm³ and ε is 0.54 + 4.7i for the polarisation that absorbs most. By 5 eV that cross-section has risen further, to 51. The sphere's plasmon needs ε₁ near −3.5 and a small ε₂.", "From 4.85 eV to 5.03 eV, ε₁ is negative for one polarisation and positive for another, and that is the widest of several such stretches. But to count as hyperbolic it has to be larger in size than ε₂ in both, and no such range is 0.05 eV wide. Within that stretch it comes nearest at 4.92 eV, where ε is 0.70 + 9.3i across c and −0.76 + 10i along c."]}, "run_times": {"this_property": ["r²SCAN+rVV10 single point with independent-particle optics (18 atoms, 175 k-points, 309 bands, k·p interpolation between the k-points): 1.8 min on 16 vCPUs (Intel Xeon)."]}}